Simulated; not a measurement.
{"formula": "Y2Pd4Ga3", "space_group": "Cmce", "property": "electric field gradients and quadrupole couplings", "method": {"name": "r²SCAN", "program": "our DFT code", "known_error": "In our tests on 74 crystals, 83 quadrupole couplings of various elements lay typically 10% from the measured ones, and within 25% four times in five, though small ones can be far off."}, "notes": ["The gradients are for atoms at rest. Vzz is the tensor's principal value of largest size. A coupling is the size of eQVzz/h, for the isotope's tabulated quadrupole moment Q (Stone, IAEA, INDC(NDS)-0833, 2021). A site's number counts its element's sites in the structure's order."], "caution": "Some of these results are doubtful; see the notes after them.", "values": {"sites": {"Y": {"Vzz_1e21_V_per_m2": 3.58, "asymmetry": 0.04}, "Pd1": {"Vzz_1e21_V_per_m2": 8.22, "asymmetry": 0.57, "isotope": "105Pd", "quadrupole_coupling_size_MHz": 131, "highest_NQR_line_MHz": 37.3}, "Pd2": {"Vzz_1e21_V_per_m2": -4.42, "asymmetry": 0.87, "isotope": "105Pd", "quadrupole_coupling_size_MHz": 70.6, "highest_NQR_line_MHz": 19.1}, "Ga1": {"Vzz_1e21_V_per_m2": 6.29, "asymmetry": 0.47, "Vzz_axis": "at 88° to its shortest bond (to Pd)", "isotope": "69Ga", "quadrupole_coupling_size_MHz": 26.0, "highest_NQR_line_MHz": 13.5}, "Ga2": {"Vzz_1e21_V_per_m2": 5.63, "asymmetry": 0.47, "Vzz_axis": "towards a neighbouring Ga", "isotope": "69Ga", "quadrupole_coupling_size_MHz": 23.3, "highest_NQR_line_MHz": 12.1}}}, "structure": {"cell": {"a": 5.547, "b": 15.17, "c": 7.618}, "sites": [["Y", "8f", 0, 0.1095, 0.4162], ["Pd", "8e", 0.25, 0.4386, 0.25], ["Pd", "8f", 0, 0.1823, 0.0183], ["Ga", "4a", 0, 0, 0], ["Ga", "8e", 0.25, 0.2687, 0.25]], "relaxed_in": "r²SCAN", "starting_structure": "a calculated one from the Alexandria database"}, "ground_state": {"method": "r²SCAN", "program": "our DFT code", "energy_above_hull_meV_per_atom": 0, "magnetic_order": "none"}, "notes_on_the_results": {"notes": ["By Löwdin's projections, Ga1's p orbital along the axis of Vzz holds 0.79 electrons, and the two across it 0.87 each on average; Ga2's p orbital along the axis of Vzz holds 0.68 electrons, and the two across it 0.84 each on average. These counts move charge from anions to cations, so they compare only between sites with like neighbours, and to about 0.03 electron. In our tests an imbalance of under 0.2 electron followed the gradient poorly.", "The gradient at Pd1 and Pd2 is what is left of large parts that cancel. In our repeats of gradients over 0.3 × 10²¹ V/m² that passed our other checks, our DFT code's and VASP's sizes differed by over a quarter at 3 of 36 sites of Pd and 12 of 55 of Pt.", "At Y, Pd1 and Pd2, a coarser mesh of k-points may change the gradient by up to a quarter, or by 0.04 × 10²¹ V/m² where it is small.", "Where the asymmetry is near 1, Vzz's sign and axis say little."]}, "run_times": {"this_property": ["Our DFT code, r²SCAN single point with electric field gradients, 2 runs (18 atoms): 17 s (320 k-points) and 29 s (672 k-points) on 16 vCPUs (AMD EPYC).", "Our DFT code, r²SCAN single point (18 atoms, 320 k-points): 27 s on 16 vCPUs (AMD EPYC).", "Together these used 19 vCPU-minutes."]}}